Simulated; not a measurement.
{"formula": "AuIn2", "space_group": "Fm-3m", "property": "a first look at the mean thermal expansion and, from orthorhombic up, each axis's", "method": {"name": "quasi-harmonic phonons in a learned potential, starting from the crystal as relaxed in r²SCAN", "program": "the learned potential PET-OMat", "settings": {"potential": "PET-OMat"}, "run_in": "PET-OMat", "by_quantity": ["Grüneisen parameter, linear thermal expansion: PET-OMat, quasi-harmonic to first order, on a structure that the potential relaxed and DFT didn't, at 300 K", "heat capacity: PET-OMat, quasi-harmonic to first order, at constant pressure, on a structure that the potential relaxed and DFT didn't, at 300 K"], "in_general": "The potential, not DFT, relaxes the crystal, whose phonons are calculated with it pulled and pushed. Grüneisen's relation gives the expansion, at the volume of 0 K. A potential's phonons can change erratically with strain. Which axis expands most is often wrong. The potential gives the forces and stresses. Our own scripts relax the crystal and take its compliance and force constants by finite differences, phonopy interpolates those, and the scripts sum over the modes.", "caveats": ["This first-order formula was chosen here over the full quasi-harmonic one because it matched measured expansions better, and this crystal may have been among those compared."]}, "notes": ["Thermal expansion, quasi-harmonic to first order, in the learned potential PET-OMat, which learned PBE. The potential itself relaxed the crystal, to 24.45 Å³ per atom, and every value here is for that structure, which DFT didn't relax. The phonons are on a dense mesh, with the crystal pulled and pushed a little. It leaves out electrons, spins, defects, melting and other changes of phase, and any anharmonicity beyond the modes' shift with strain."], "caution": "Some of these results are doubtful; see the notes after them.", "structure": {"cell": {"a": 6.571}, "sites": [["Au", "4a", 0, 0, 0], ["In", "8c", 0.25, 0.25, 0.25]], "relaxed_in": "r²SCAN", "starting_structure": "a measured one from the Crystallography Open Database"}, "values": {"mean_linear_thermal_expansion_at_300_K_by_a_learned_potential_in_10⁻⁶/K": 35.7, "mean_linear_thermal_expansion_from_300_to_1000_K_by_a_learned_potential_in_10⁻⁶/K": null, "mean_Grüneisen_parameter_at_300_K_by_a_learned_potential": 3.01, "thermal_pressure_coefficient_at_300_K_by_a_learned_potential_in_MPa/K": 4.97, "Reuss_bulk_modulus_at_300_K_by_a_learned_potential_in_GPa": null, "heat_capacity_at_constant_pressure_at_300_K_by_a_learned_potential_in_J/(K·mol_of_atoms)": 26.9, "thermal_expansion_along_a_at_300_K_by_a_learned_potential_in_10⁻⁶/K": 35.7, "thermal_expansion_along_b_at_300_K_by_a_learned_potential_in_10⁻⁶/K": 35.7, "thermal_expansion_along_c_at_300_K_by_a_learned_potential_in_10⁻⁶/K": 35.7}, "notes_on_the_results": {"notes": ["At 300 K the mean linear coefficient is 35.7 × 10⁻⁶/K. The mean coefficient is 31.3 at 100 K, 34.9 at 200 K, 35.9 at 400 K and 36.1 at 500 K. By 700 K its mean length has changed by over 1.7%, beyond which this first-order theory isn't trusted. At face value, and if the crystal stays solid, it gives an average of 36.1 from 300 to 1000 K, which isn't counted as a result. The modes and the stiffness are kept as at 0 K, so a real crystal's coefficient usually rises further when hot.", "At 300 K the coefficient is the mean Grüneisen parameter, 3.01, times the heat capacity, 1.65 J/(K cm³), over three times the bulk modulus, 46.4 GPa by Reuss's bound, all at the volume that zero-point motion gives at 0 K. The first two multiply to the thermal pressure coefficient, by which the pressure rises at fixed volume: 4.97 MPa/K.", "The lowest third of the modes, at 55 cm⁻¹ on average and with 59% of their kinetic energy on Au, have a Grüneisen parameter of 3.23, and add 12.9 × 10⁻⁶/K to the mean coefficient. For the middle third (93 cm⁻¹, 85% on In) those are 3.11 and 12.3, and for the highest (128 cm⁻¹, 74% on In) 2.67 and 10.4.", "Zero-point motion changes the static crystal's volume by +0.66%, and warming to 300 K by a further +2.66%. The bulk modulus, 51.5 GPa in the static crystal, changes far more steeply with that than a crystal's usually does. So the 26.4 GPa that it comes to when warm isn't counted as a result, and the coefficients, which are divided by it, are less sure. The heat capacity at 300 K is 24.5 J/(K·mol of atoms) at constant volume, and 26.9 at constant pressure."]}, "run_times": {"this_calculation": ["The learned potential PET-OMat, relaxation (3 atoms): 11 s on 4 vCPUs (Intel Xeon).", "The learned potential PET-OMat, relaxation, and quasi-harmonic phonons in supercells (3-atom unit cell): 27 s on 4 vCPUs (Intel Xeon).", "Together these used 2.5 vCPU-minutes."]}}